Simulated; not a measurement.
{"formula": "TaNb6In", "space_group": "Pm-3", "property": "electric field gradients and quadrupole couplings", "method": {"name": "r²SCAN", "program": "dft", "known_error": "In our tests on 74 crystals, 83 quadrupole couplings of various elements lay typically 10% from the measured ones, and within 25% four times in five, though small ones can be far off."}, "notes": ["The gradients are for atoms at rest. Vzz is the tensor's principal value of largest size. A coupling is the size of eQVzz/h, for the isotope's tabulated quadrupole moment Q (Stone, IAEA, INDC(NDS)-0833, 2021).", "Spin–orbit coupling is left out, which can move the gradients at and beside Ta and In. In our tests it moved some heavy elements' by next to nothing, and Bi's in Bi₂Se₃ by over half."], "caution": "Some of these results are doubtful; see the notes after them.", "values": {"sites": {"Ta": {"Vzz_1e21_V_per_m2": 0.0}, "Nb": {"Vzz_1e21_V_per_m2": 11.6, "asymmetry": 0.83, "Vzz_axis": "along ⟨100⟩ (towards a neighbouring Nb)", "isotope": "93Nb", "quadrupole_coupling_size_MHz": 90.0, "highest_NQR_line_MHz": 14.1}, "In": {"Vzz_1e21_V_per_m2": 0.0}}}, "structure": {"cell": {"a": 5.289}, "sites": [["Ta", "1a", 0, 0, 0], ["Nb", "6f", 0.2429, 0, 0.5], ["In", "1b", 0.5, 0.5, 0.5]], "relaxed_in": "r²SCAN", "starting_structure": "a calculated one from the Open Quantum Materials Database"}, "ground_state": {"method": "r²SCAN", "program": "dft", "energy_above_hull_meV_per_atom": 0, "magnetic_order": "none"}, "notes_on_the_results": {"notes": ["By Löwdin's projections, Nb's d orbitals hold 4.34 electrons, and dxy + dx²−y² − (dxz + dyz)/2 − dz² is −0.16, with z along the axis of Vzz. These counts move charge from anions to cations, so they compare only between sites with like neighbours, and to about 0.03 electron. A positive imbalance makes Vzz more positive, but uneven p orbitals, which aren't counted, often outweigh it.", "Where the asymmetry is near 1, Vzz's sign and axis say little."]}, "run_times": {"this_property": ["r²SCAN single point with electric field gradients (8 atoms, 2,662 k-points): 9 s on 16 vCPUs (AMD EPYC).", "r²SCAN single point with electric field gradients (8 atoms, 1,372 k-points): 14 s on 4 vCPUs (AMD EPYC).", "r²SCAN single point (8 atoms, 686 k-points): 13 s on 4 vCPUs (AMD EPYC).", "Together these used 4.2 vCPU-minutes."]}}